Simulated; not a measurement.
{"formula": "C12H14N4O2", "space_group": "P2_1/c", "property": "effective masses", "method": {"name": "r²SCAN+rVV10 without spin–orbit coupling or phonons, as the bare bands' conductivity masses, averaged over each edge's carriers at 300 K", "program": "The DFT code and BoltzTraP2 26.3.1"}, "notes": ["A carrier's mass is the harmonic mean over directions.", "The distance to the next band is the least at one k-point, among the states within 0.1 eV of the edge.", "A density-of-states mass gives the effective density of states at 300 K, and can lie under the conductivity mass where a band isn't parabolic.", "Coordinates of k are in the reciprocal axes of the conventional cell.", "The remaining notes are on the crystal's structure and ground state.", "In a crystal of molecules, the gap in r²SCAN+rVV10 was typically 35 to 45% narrower than by G₀W₀ in our tests."], "structure": {"cell": {"a": 8.253, "b": 8.163, "c": 9.316, "beta": 119.95}, "sites": [["C", "4e", 0.0234, 0.2208, 0.1645], ["C", "4e", 0.0894, 0.0398, 0.5303], ["C", "4e", 0.1491, 0.6478, 0.4806], ["C", "4e", 0.2945, 0.5885, 0.4422], ["C", "4e", 0.3133, 0.2234, 0.6514], ["C", "4e", 0.37, 0.0983, 0.5883], ["H", "4e", 0.018, 0.705, 0.7616], ["H", "4e", 0.1082, 0.1185, 0.2414], ["H", "4e", 0.2694, 0.458, 0.4118], ["H", "4e", 0.2897, 0.6531, 0.3377], ["H", "4e", 0.4314, 0.5996, 0.5528], ["H", "4e", 0.3813, 0.1665, 0.2186], ["H", "4e", 0.5042, 0.0852, 0.5957], ["O", "4e", 0.1628, 0.6301, 0.6158], ["N", "4e", 0.1352, 0.1852, 0.6149], ["N", "4e", 0.2308, 0.5155, 0.0134]], "relaxed_in": "r²SCAN+rVV10", "starting_structure": "a measured one from the Crystallography Open Database"}, "values": {"electron_mass_mₑ": 3.8, "electron_masses_by_direction_mₑ": {"along b": 2.8, "at 8° from the normal to the bc plane": 3.7, "at 8° from c": 5.9}, "electron_density_of_states_mass_mₑ": 5.2, "effective_density_of_conduction_states_at_300_K_per_cm3": 2.9e+20, "conduction_bottom_at": "near k = (0.07, 0, 0.4)", "distance_to_the_next_conduction_band_eV": 0.0, "hole_mass_mₑ": 13, "hole_masses_by_direction_mₑ": {"at 4° from [101]": 7.4, "along b": 18, "at 4° from [10−1]": 23}, "hole_density_of_states_mass_mₑ": 10, "effective_density_of_valence_states_at_300_K_per_cm3": 8.4e+20, "valence_top_at": "Γ", "distance_to_the_next_valence_band_eV": 0.0}, "ground_state": {"method": "r²SCAN+rVV10", "program": "dft", "energy_above_hull_meV_per_atom": 209, "magnetic_order": "none"}, "notes_on_the_results": {"notes": ["The remaining notes are on the crystal's structure and ground state.", "Its volume ends 9% smaller and its cell's b ends 6% shorter than in the measured structure from which it began. The calculation leaves out thermal and zero-point expansion."], "on_the_method": {"known_error": "We have no test on crystals of molecules or on bands as narrow as its electrons' and holes', whose masses depend strongly on the functional, and whose real carriers often hop as small polarons."}}, "run_times": {"this_property": ["r²SCAN+rVV10 single point with band energies, 6 runs (64 atoms, 3×3×3 k-mesh): from 7 s (bands at 1 k-point) to 51 s (bands at 320 k-points) on 16 vCPUs (AMD EPYC), summing to 3.0 min.", "BoltzTraP2, band interpolation and Boltzmann transport (64 atoms, 6 bands, 524 irreducible k-points): 4 s on 4 vCPUs (AMD EPYC).", "Together these used 49 vCPU-minutes."]}}